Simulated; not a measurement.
{"formula": "KBaMnO4", "space_group": "Pnma", "property": "electric field gradients and quadrupole couplings", "method": {"name": "r²SCAN+U (U = 1.7 eV on Mn)", "program": "dft", "known_error": "In our tests on 74 crystals, none a known magnet or with a U, 83 quadrupole couplings lay typically 10% from the measured ones, but small ones can be far off, and in four salts with nearly degenerate d orbitals Fe's Mössbauer splittings were mostly 1.6 to 3 times too large."}, "notes": ["The gradients are for atoms at rest. Vzz is the tensor's principal value of largest size. A coupling is the size of eQVzz/h, for the isotope's tabulated quadrupole moment Q (Stone, IAEA, INDC(NDS)-0833, 2021). A site's number counts its element's sites in the structure's order.", "The gradients are those of the magnetic state, whose order, uneven filling of the orbitals or slight distortion can give a site a gradient or an asymmetry that the structure's symmetry forbids. Where it makes a site's atoms differ, the largest is given. An NQR line leaves out the hyperfine field of that order, which would split it.", "The remaining notes are on the crystal's structure and ground state.", "In our tests on oxides, the gap in r²SCAN with a U missed measured ones by 0.5 eV on average, and was about as often too wide as too narrow.", "r²SCAN+U can choose the wrong magnetic order, or give one to a crystal that really has none."], "caution": "Some of these results are doubtful; see the notes after them.", "values": {"sites": {"K": {"Vzz_1e21_V_per_m2": 0.9, "asymmetry": 0.6, "isotope": "39K", "quadrupole_coupling_size_MHz": 1.31, "highest_NQR_line_MHz": 0.693}, "Ba": {"Vzz_1e21_V_per_m2": -10.3, "asymmetry": 0.73, "isotope": "137Ba", "quadrupole_coupling_size_MHz": 58.9, "highest_NQR_line_MHz": 32.0}, "Mn": {"Vzz_1e21_V_per_m2": 0.49, "asymmetry": 0.97, "Vzz_axis": "towards a neighbouring O", "isotope": "55Mn", "quadrupole_coupling_size_MHz": 3.95, "highest_NQR_line_MHz": 1.05}, "O1": {"Vzz_1e21_V_per_m2": 7.22, "asymmetry": 0.05, "isotope": "17O", "quadrupole_coupling_size_MHz": 4.47, "highest_NQR_line_MHz": 1.34}, "O2": {"Vzz_1e21_V_per_m2": 7.49, "asymmetry": 0.02, "isotope": "17O", "quadrupole_coupling_size_MHz": 4.63, "highest_NQR_line_MHz": 1.39}, "O3": {"Vzz_1e21_V_per_m2": 7.09, "asymmetry": 0.03, "isotope": "17O", "quadrupole_coupling_size_MHz": 4.39, "highest_NQR_line_MHz": 1.32}}}, "structure": {"cell": {"a": 7.779, "b": 5.802, "c": 10.285}, "sites": [["K", "4c", 0.1584, 0.25, 0.0807], ["Ba", "4c", 0.4906, 0.25, 0.8072], ["Mn", "4c", 0.2327, 0.25, 0.4184], ["O", "4c", 0.0156, 0.25, 0.4189], ["O", "4c", 0.3047, 0.25, 0.5743], ["O", "8d", 0.197, 0.51, 0.8428]], "relaxed_in": "r²SCAN+U (U = 1.7 eV on Mn)", "starting_structure": "a calculated one from the Materials Project"}, "ground_state": {"method": "r²SCAN+U", "program": "dft", "energy_above_hull_meV_per_atom": 0, "magnetic_order": "ferromagnetic", "kind_of_order_is_decided_in_this_method": false}, "notes_on_the_results": {"notes": ["By Löwdin's projections, Mn's d orbitals hold 5.12 electrons, and dxy + dx²−y² − (dxz + dyz)/2 − dz² is 0.00, with z along the axis of Vzz. These counts move charge from anions to cations, so they compare only between sites with like neighbours, and to about 0.03 electron. A positive imbalance makes Vzz more positive, but uneven p orbitals, which aren't counted, often outweigh it.", "Where the asymmetry is near 1, Vzz's sign and axis say little.", "The remaining notes are on the crystal's structure and ground state.", "The magnetic order is undecided, since the lowest states are too close to rank with confidence.", "The gap depends on the order: in r²SCAN+U and on the same k-points, another state, with opposed spins and no net moment, has a gap that is 0.11 eV wider.", "The electrons with a U may settle in several states, and this is the lowest that a search found in this cell."]}, "run_times": {"this_property": ["r²SCAN+U single point with electric field gradients (28 atoms, 96 k-points, spin-polarised): 59 s on 16 vCPUs (AMD EPYC).", "r²SCAN+U single point (28 atoms, 96 k-points, spin-polarised): 75 s on 16 vCPUs (AMD EPYC).", "Together these used 36 vCPU-minutes."]}}